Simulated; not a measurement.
{"formula": "IrPS", "space_group": "P2_13", "property": "point defect", "of": {"defect": "Se on S's site"}, "method": {"name": "HSE06 supercell at one k-point, with the atoms held where r²SCAN left them after a search in PBEsol, and corrected for its size", "program": "VASP 6.6.1, with our DFT code for the band gap and the permittivities, and pydefect 0.10.1 for the correction"}, "notes": ["An electron that might trap itself beside it wasn't sought. Only the nearest neighbours are listed, so longer bonds may be left out.", "In such a compound of Ir, HSE06's gap may be too wide as well as too narrow, and the levels' depths err with it.", "The remaining notes are on the crystal's structure and ground state.", "The gap in r²SCAN is typically 20 to 30% too narrow, by our tests."], "values": {"host_band_gap_eV": 2.71, "stable_charges": [0], "transition_levels": []}, "structure": {"cell": {"a": 5.667}, "sites": [["Ir", "4a", 0.2562, 0.2562, 0.2562], ["P", "4a", 0.8616, 0.8616, 0.8616], ["S", "4a", 0.64, 0.64, 0.64]], "relaxed_in": "r²SCAN", "starting_structure": "a calculated one from the Materials Project"}, "ground_state": {"method": "r²SCAN", "program": "our DFT code", "energy_above_hull_meV_per_atom": 14, "magnetic_order": "none"}, "notes_on_the_results": {"notes": ["Charges from +2 to −2 were calculated, in a supercell of 48 atoms whose images lie 9.8 Å apart. There, at one mean-value k-point, away from Γ, VASP relaxed 15 defect structures with PBEsol, and then, with r²SCAN, the best at each charge that the defect held. A relaxation stops, often at its first step in the second functional, once it is predicted to gain under 4 meV more in the first or 8 meV in the second, and that gain is counted. One that runs out of steps may have up to 50 meV left. The size correction (after Kumagai and Oba) uses a static permittivity of 15.6.", "VASP then ran HSE06 on one of the defect's structures and on the perfect cell, with the atoms held. Those are the states that were stable in r²SCAN or might become so, and the hybrid hasn't tested any other charge. The valence-band top is the perfect cell's highest level, moved by r²SCAN's step from its k-point to the true top, and the gap of 2.7 eV is HSE06's by our DFT code. These values leave out spin–orbit coupling, which narrows the ground state's gap by 0.06 eV.", "The defect is neutral at every Fermi level, with no level found in the gap. No positive state was found to be stable in the gap. No negative state was found to be stable in the gap.", "Counting from the valence-band top, the study from r²SCAN's energies, in the same gap, has no level in the gap.", "At a charge of 0, it has 1 P at 2.27 Å and 3 Ir at 2.46 Å, where S had 1 P at 2.18 Å and 3 Ir at 2.41 Å.", "The remaining notes are on the crystal's structure and ground state.", "The crystal lies 14 meV per atom above another structure of this formula, one built by analogy with a form of IrSbS, in space group Pca2_1."], "on_the_method": {"known_error": "This sort of defect wasn't checked systematically, but donors' levels deeper than 0.1 eV were 0.3 eV from measured ones on average, and anion vacancies' 0.5 eV."}}, "run_times": {"this_property": ["Our DFT code, r²SCAN single point (12 atoms, 54 k-points): 9 s on 4 vCPUs (Intel Xeon).", "Our DFT code, HSE06 single point with band energies (12 atoms, 54 k-points, bands at 5 k-points): 49 s on 16 vCPUs (AMD EPYC).", "Our DFT code, r²SCAN single point with band energies (12 atoms, 5×5×5 k-mesh, bands at 4 k-points): 8 s on 4 vCPUs (Intel Xeon).", "Our DFT code, r²SCAN DFPT Γ-point phonons, permittivity and Born charges with their ground state (12 atoms, 5×5×5 k-mesh, further k-points of its own for the field's response): 25 s on 16 vCPUs (AMD EPYC).", "pydefect, finite-size charge corrections, 12 runs: 2 s each on 4 vCPUs (AMD EPYC), summing to 24 s.", "Its runs, timed or not, include those on the perfect crystal, and the semilocal search for the defect's structures."]}}